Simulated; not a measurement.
{"formula": "SrPdAu", "space_group": "Imma", "property": "Mössbauer parameters", "of": {"nucleus": "197Au"}, "method": {"name": "r²SCAN", "program": "dft", "known_error": "Those of linear gold(I) were 11 to 38% too small, and those of square-planar gold(III) up to 1.9 mm/s off, most of all where the measured one is near zero."}, "notes": ["Spin–orbit coupling is left out, which can move the gradients at and beside Au. In our tests it moved some heavy elements' by next to nothing, and Bi's in Bi₂Se₃ by over half.", "The line was fitted to shifts from −1.47 to +2.45 mm/s, so one outside that range may be further off."], "structure": {"cell": {"a": 5.639, "b": 5.708, "c": 7.968}, "sites": [["Sr", "4e", 0, 0.25, 0.6265], ["Pd", "4a", 0, 0, 0], ["Au", "4c", 0.25, 0.25, 0.25]], "relaxed_in": "r²SCAN", "starting_structure": "a calculated one from the Alexandria database"}, "values": {"sites": {"Au": {"isomer_shift_mm_per_s": null, "quadrupole_splitting_mm_per_s": -3.16, "Vzz_1e21_V_per_m2": -29.8, "asymmetry": 0.05, "Vzz_axis": "at 36° to its shortest bond (to Au)"}}}, "ground_state": {"method": "r²SCAN", "program": "dft", "energy_above_hull_meV_per_atom": 20, "magnetic_order": "none"}, "notes_on_the_results": {"notes": ["The parameters are for atoms at rest. Velocities are for the γ ray of 77.3 keV. The splitting has the sign of eQVzz, for the ground level's tabulated quadrupole moment Q of +547 mb (Stone, IAEA, INDC(NDS)-0833, 2021).", "At Au the isomer shift comes out as +3.60 mm/s.", "By Löwdin's projections in the DFT code, Au's d orbitals hold 9.65 electrons, and dxy + dx²−y² − (dxz + dyz)/2 − dz² is +0.02, with z along the axis of Vzz. These counts move charge from anions to cations, so they compare only between sites with like neighbours, and to about 0.03 electron. A positive imbalance makes Vzz more positive, but uneven p orbitals, which aren't counted, often outweigh it.", "The isomer shift is against a source in Pt, from the density at the nucleus by a straight line that is fitted to the measured shifts of 12 sites. It misses those by nearly a fifth of their range, so the shift isn't given as a value."]}, "run_times": {"this_property": ["r²SCAN single point with electric field gradients (6 atoms, 15×15×15 k-mesh): 74 s on 4 vCPUs (Intel Xeon).", "r²SCAN single point with electric field gradients on a coarser k-mesh as a check (6 atoms, 11×11×11 k-mesh): 18 s on 4 vCPUs (Intel Xeon).", "r²SCAN single point (6 atoms, 9×9×9 k-mesh): 24 s on 4 vCPUs (AMD EPYC).", "Together these used 7.7 vCPU-minutes."]}}